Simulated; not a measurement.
{"formula": "In2Ti3S6", "space_group": "P-1", "property": "Bader charges", "method": {"name": "r²SCAN, with Bader's analysis of the density", "program": "our DFT code", "known_error": "In our tests on over 100 crystals, our DFT code's and VASP's mean charges of an element differed by 0.01 e in the median, and by about 0.3 e at most, in perchlorates, where our DFT code's match a calculation with all the electrons."}, "notes": ["A Bader charge is not an oxidation state: in a salt it's usually smaller, and in an alloy it also counts how the atoms share the space.", "Our own script averages the atoms' charges, and gives any maximum of the density on a bond between two like atoms of a non-metal or metalloid to those atoms.", "Electrons between the atoms, as in an electride, count as an atom's unless the density has a maximum there.", "The remaining notes are on the crystal's structure and ground state.", "Without a U, r²SCAN can turn an insulating sulfide or selenide with moments into a metal, as r²SCAN did GaV₄S₈ in our tests, though most such metals had no gap in HSE06 either."], "caution": "The crystal's structure or ground state is in some doubt; see the notes after the results.", "structure": {"cell": {"a": 5.99, "b": 5.999, "c": 8.3, "alpha": 75.99, "beta": 83.37, "gamma": 60.05}, "sites": [["In", "2i", 0.3234, 0.8552, 0.4244], ["Ti", "1a", 0, 0, 0], ["Ti", "2i", 0.345, 0.3115, 0.9999], ["S", "2i", 0.0028, 0.2737, 0.1747], ["S", "2i", 0.3276, 0.0625, 0.8164], ["S", "2i", 0.3358, 0.6072, 0.1748]], "relaxed_in": "r²SCAN", "starting_structure": "a calculated one from the Alexandria database"}, "values": {"mean_charges_e": {"In": 0.72, "Ti": 1.77, "S": -1.12}, "mean_basin_volumes_Å3": {"In": 30.7, "Ti": 9.2, "S": 26.0}}, "ground_state": {"method": "r²SCAN", "program": "our DFT code", "energy_above_hull_meV_per_atom": 58, "magnetic_order": "antiferromagnetic"}, "notes_on_the_results": {"notes": ["The basins leave out 2% of the cell, where the density is under 0.001 electrons per bohr³.", "The remaining notes are on the crystal's structure and ground state.", "The crystal's relaxation began in space group C2/m with 11 atoms in the primitive cell, and didn't keep that symmetry.", "DFT often gives a metal weak moments that the real one lacks, so this one's may not be real."]}, "run_times": {"this_property": ["Our DFT code, r²SCAN single point with Bader charges (22 atoms, 240 k-points, spin-polarised): 3.8 min on 16 vCPUs (AMD EPYC)."]}}